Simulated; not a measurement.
{"formula": "Rb2BaO2", "space_group": "P2_1/c", "property": "spin–orbit splittings at the band edges", "method": {"name": "r²SCAN with spin–orbit coupling", "program": "dft", "known_error": "In our tests on 11 semiconductors with no atom heavier than tellurium, r²SCAN's split-off energies were typically 5% under the measured ones (in Carrier and Wei, arXiv:cond-mat/0403409), while its gaps are usually too narrow, and its spin splittings have had only one test against measurement (Sakano et al., arXiv:1205.3005)."}, "notes": ["The bands, and so the gap, were made self-consistent with spin–orbit coupling, with no atom moved.", "The crystal has an inversion, which with time reversal keeps every level twofold, so no band's spins are split.", "The remaining notes are on the crystal's structure and ground state.", "The gap in r²SCAN+rVV10 is typically 20 to 30% too narrow, by our tests."], "caution": "The crystal's structure or ground state is in some doubt; see the notes after the results.", "values": {"r²SCAN_gap_without_the_coupling_eV": 2.08, "r²SCAN_gap_with_the_coupling_eV": 2.07, "valence_top_at": "Γ", "conduction_bottom_at": "Γ", "valence_spin_splitting_meV": 0, "valence_spin_splitting_coefficient_α_eV_Å": 0, "conduction_spin_splitting_meV": 0, "conduction_spin_splitting_coefficient_α_eV_Å": 0}, "structure": {"cell": {"a": 9.797, "b": 7.301, "c": 7.023, "beta": 93.11}, "sites": [["Rb", "4e", 0.0119, 0.254, 0.0092], ["Rb", "4e", 0.3256, 0.6657, 0.45], ["Ba", "4e", 0.3602, 0.132, 0.3675], ["O", "4e", 0.15, 0.5292, 0.7442], ["O", "4e", 0.4499, 0.0772, 0.7135]], "relaxed_in": "r²SCAN+rVV10", "starting_structure": "a calculated one from the Alexandria database"}, "ground_state": {"method": "r²SCAN+rVV10", "program": "dft", "energy_above_hull_meV_per_atom": 33, "magnetic_order": "none"}, "notes_on_the_results": {"notes": ["Without the coupling, neither edge is a threefold level that lies clear of the other bands, so no split-off energy is given.", "The remaining notes are on the crystal's structure and ground state.", "Learned potentials relaxed some other structures of this formula and put them higher, and DFT didn't calculate them, so one may still be lower."]}, "run_times": {"this_property": ["r²SCAN single point (20 atoms, 24 k-points): 15 s on 4 vCPUs (Intel Xeon).", "r²SCAN single point (20 atoms, 90 k-points): 20 s on 16 vCPUs (Intel Xeon).", "r²SCAN single point with band energies, 2 runs (20 atoms, 24 k-points): 17 s (bands at 15 k-points) and 23 s (bands at 69 k-points) on 16 vCPUs (Intel Xeon).", "r²SCAN+SOC single point with band energies (20 atoms, 24 k-points, with a search for the band edges over many further k-points): 41 s on 16 vCPUs (Intel Xeon).", "Together these used 28 vCPU-minutes."]}}